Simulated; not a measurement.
{"formula": "La2YCuTe5", "space_group": "Cmc2_1", "property": "relaxed structure and formation energy", "method": {"name": "r²SCAN+rVV10", "program": "dft"}, "notes": ["A learned potential took the relaxation's first steps, and DFT finished it. No distortion of lower symmetry was looked for, except any that an order of spins or orbitals brings, so the crystal may be unstable against one.", "The values with spin–orbit coupling rest on a further run, with no atom moved. All the others leave it out.", "The hull is built from a list of measured and predicted phases of these elements, in the same method. Most of those were relaxed by a learned potential and then loosely by DFT, which in a few left the potential's cell as it was.", "In our tests the cohesive energies of 22 transition metals missed by 0.4 eV per atom on average, and a compound carries its elements' errors in proportion.", "A label such as La1 counts that element's sites, in the structure's order.", "Our list of phases has no other structure of this formula, so none was compared.", "r²SCAN+rVV10 puts Cu's and Ag's filled d levels too high, so such a compound's gap is typically 0.6 to 1.1 eV too narrow, and can close."], "caution": "Some of these results are doubtful; see the notes after them.", "structure": {"cell": {"a": 4.364, "b": 19.032, "c": 13.041}, "sites": [["La", "4a", 0, 0.1103, 0], ["La", "4a", 0, 0.1226, 0.3766], ["Y", "4a", 0, 0.1909, 0.6762], ["Cu", "4a", 0, 0.4302, 0.2337], ["Te", "4a", 0, 0.0402, 0.6321], ["Te", "4a", 0, 0.289, 0.015], ["Te", "4a", 0, 0.3107, 0.3398], ["Te", "4a", 0, 0.3543, 0.6855], ["Te", "4a", 0, 0.4999, 0.4051]], "relaxed_in": "r²SCAN+rVV10", "before_relaxation": {"source": "a calculated one from the Alexandria database", "space_group": "Cmc2_1", "cell": {"a": 4.381, "b": 19.183, "c": 13.096}, "sites": [["La", "4a", 0, 0.1101, 0], ["La", "4a", 0, 0.1227, 0.3774], ["Y", "4a", 0, 0.191, 0.6762], ["Cu", "4a", 0, 0.429, 0.2315], ["Te", "4a", 0, 0.0412, 0.6279], ["Te", "4a", 0, 0.2882, 0.0142], ["Te", "4a", 0, 0.3105, 0.3412], ["Te", "4a", 0, 0.3545, 0.686], ["Te", "4a", 0, 0.4995, 0.4038]]}}, "values": {"formation_energy_eV_per_atom": -1.53, "energy_above_hull_meV_per_atom": 11, "cohesive_energy_eV_per_atom": 4.8, "band_gap_eV": 0.33, "gap_is_direct": true, "least_direct_gap_eV": 0.33, "density_g_per_cm3": 6.55, "volume_Å3_per_atom": 30.09, "magnetic_order": "none", "formation_energy_with_spin_orbit_eV_per_atom": -1.522, "band_gap_with_spin_orbit_eV": 0.23, "least_direct_gap_with_spin_orbit_eV": 0.23, "dimensions_of_bonding": 3, "is_polar": true, "nearest_neighbours_Å": {"Cu–Te": 2.6, "Y–Te": 2.92, "La–Te": 3.22}, "neighbours": {"La1": "8 Te at 3.27 to 3.41 Å", "La2": "8 Te at 3.22 to 3.68 Å", "Y": "6 Te (1 at 2.92, 4 at 3.05 and 1 at 3.11 Å) and 2 Cu at 3.26 Å [YTe₆ octahedron, angles 84 to 97°]", "Cu": "4 Te (1 at 2.60, 2 at 2.61 and 1 at 2.66 Å) and 2 Y at 3.26 Å [CuTe₄, with angles of 89, 109, 113 and 117°]", "Te1": "2 Cu at 2.61 Å (113° apart), 1 Y at 2.92 Å and 2 La at 3.34 and 3.68 Å", "Te2": "2 Y at 3.05 Å and 3 La (2 at 3.29 and 1 at 3.41 Å)", "Te3": "1 Cu at 2.66 Å, 2 Y at 3.05 Å and 3 La (2 at 3.37 and 1 at 3.61 Å)", "Te4": "1 Y at 3.11 Å and 4 La (2 at 3.33 and 2 at 3.34 Å)", "Te5": "1 Cu at 2.60 Å and 4 La (2 at 3.22 and 2 at 3.27 Å)"}, "lowest_mixture_of_other_formulas": [{"formula": "La6Te11", "space_group": "C222", "share_of_atoms": 0.472, "formation_energy_eV_per_atom": -1.717, "structure_is_from": "our own calculations"}, {"formula": "Y2Te3", "space_group": "Fddd", "share_of_atoms": 0.232, "formation_energy_eV_per_atom": -1.685, "structure_is_from": "the Materials Project"}, {"formula": "La3YTe6", "space_group": "Pnnm", "share_of_atoms": 0.185, "formation_energy_eV_per_atom": -1.837, "structure_is_by_analogy": true}, {"formula": "Cu", "share_of_atoms": 0.111}], "energy_above_that_mixture_meV_per_atom": 11}, "notes_on_the_results": {"notes": ["With a gap as narrow as this crystal's, r²SCAN+rVV10 can put the wrong valley lowest, as it does in Ge.", "Through its 8 Te, La1 shares faces with 3 La, edges with 3 La, 3 Y and 2 Cu, and corners with 4 La, 3 Y and 2 Cu. Through its 8 Te, La2 shares faces with 3 La and 1 Y, edges with 3 La and 2 Y, and corners with 4 La, 2 Y and 5 Cu. Through its 6 Te, Y shares a face with 1 La, edges with 5 La, 2 Y and 2 Cu, and corners with 5 La. Through its 4 Te, Cu shares edges with 2 La and 2 Y, and corners with 7 La and 2 Cu (Cu–Te–Cu 113°).", "The formation energy is relative to double hcp La, hcp Y (ferromagnetic in r²SCAN+rVV10, unlike the real metal; the moments lower that metal by about 40 meV per Y atom), fcc Cu and trigonal Te.", "No moments survive from a start with parallel spins.", "The band gap is direct, at Γ.", "Spin–orbit coupling changes the gap by at most a third, and on average narrows the direct gaps by under a third of the least one, so the bands are taken not to be inverted by it. Its band edges weren't searched for again with spin–orbit coupling, so its gap with that may be too wide."], "on_the_method": {"known_error": "On compounds with a large volume per atom in our tests, it missed measured formation enthalpies by 0.06 eV per atom and volumes by 1.7% on average. Its competing phases and elements may have used any of our builds. Put on one zero, their energies agreed within 0.13 meV per atom in nine of ten, but about one magnetic run in fifty ended in another state."}}, "run_times": {"relaxation_and_ground_state": ["The learned potential PET-MAD, first guess at the structure, which DFT may not use (18 atoms): 8 s on 4 vCPUs (AMD EPYC).", "r²SCAN+rVV10 single point, 4 runs (18 atoms): from 11 s (24 k-points, light settings) to 48 s (20 k-points, spin-polarised) on 4 vCPUs (AMD EPYC), summing to 2.1 min.", "r²SCAN+rVV10 single point (18 atoms, 80 k-points): 20 s on 16 vCPUs (AMD EPYC).", "r²SCAN+rVV10 relaxation (18 atoms, 40 k-points, 6 steps): 31 s on 16 vCPUs (AMD EPYC).", "r²SCAN+rVV10 single point with band energies, 2 runs (18 atoms, 80 k-points): 18 s (bands at 4 k-points) and 33 s (bands at 50 k-points) on 16 vCPUs (AMD EPYC).", "r²SCAN+rVV10+SOC single point with band energies (18 atoms, 24 k-points, bands at 10 k-points): 52 s on 16 vCPUs (AMD EPYC).", "Together these used 50 vCPU-minutes."]}}